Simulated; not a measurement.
{"formula": "Sc4Rh2AuIn", "space_group": "R-3m", "property": "relaxed structure and formation energy", "method": {"name": "r²SCAN", "program": "dft", "known_error": "On alloys and other crystals with few anions or none in our tests, it missed measured formation enthalpies by 0.05 eV per atom and volumes by 1.5% on average. Its competing phases and elements may have used any of our builds. Put on one zero, their energies agreed within 0.13 meV per atom in nine of ten, but about one magnetic run in fifty ended in another state."}, "notes": ["A learned potential took the relaxation's first steps, and DFT finished it. No distortion of lower symmetry was looked for, except any that an order of spins or orbitals brings, so the crystal may be unstable against one.", "The values with spin–orbit coupling rest on a further run, with no atom moved. All the others leave it out.", "The hull is built from a list of measured and predicted phases of these elements, in the same method. Most of those were relaxed by a learned potential and then loosely by DFT, which in a few left the potential's cell as it was.", "In our tests the cohesive energies of 22 transition metals missed by 0.4 eV per atom on average, and a compound carries its elements' errors in proportion.", "The states at the Fermi level are averaged over about 0.1 eV.", "A label such as Sc1 counts that element's sites, in the structure's order.", "The formation energy is relative to hcp Sc (ferromagnetic in r²SCAN, unlike the real metal; the moments lower that metal by about 40 meV per Sc atom), fcc Rh, fcc Au and tetragonal In.", "Our list of phases has no other structure of this formula, so none was compared."], "structure": {"cell": {"a": 4.731, "c": 23.148}, "sites": [["Sc", "6c", 0, 0, 0.121], ["Sc", "6c", 0, 0, 0.3714], ["Rh", "6c", 0, 0, 0.2456], ["Au", "3a", 0, 0, 0], ["In", "3b", 0, 0, 0.5]], "relaxed_in": "r²SCAN", "before_relaxation": {"source": "a calculated one from the Alexandria database", "space_group": "R-3m", "cell": {"a": 4.749, "c": 23.317}, "sites": [["Sc", "6c", 0, 0, 0.121], ["Sc", "6c", 0, 0, 0.3717], ["Rh", "6c", 0, 0, 0.2458], ["Au", "3a", 0, 0, 0], ["In", "3b", 0, 0, 0.5]]}}, "values": {"formation_energy_eV_per_atom": -0.795, "energy_above_hull_meV_per_atom": 101, "cohesive_energy_eV_per_atom": 4.9, "band_gap_eV": 0.0, "states_at_fermi_level_per_eV_per_atom": 0.67, "unenhanced_sommerfeld_coefficient_mJ_per_K2_per_mol_of_atoms": 1.57, "density_g_per_cm3": 7.74, "volume_Å3_per_atom": 18.69, "magnetic_order": "none", "formation_energy_with_spin_orbit_eV_per_atom": -0.805, "band_gap_with_spin_orbit_eV": 0.0, "states_at_fermi_level_with_spin_orbit_per_eV_per_atom": 0.67, "dimensions_of_bonding": 3, "is_polar": false, "nearest_neighbours_Å": {"Sc–Au": 2.8, "Sc–Rh": 2.84, "Sc–In": 2.93}, "neighbours": {"Sc1": "1 Au at 2.80 Å, 4 Rh (3 at 2.84 and 1 at 2.88 Å), 3 In at 2.93 Å and 6 Sc (3 at 3.34 and 3 at 3.45 Å)", "Sc2": "3 Au at 2.87 Å, 4 Rh (1 at 2.91 and 3 at 2.96 Å), 1 In at 2.98 Å and 6 Sc (3 at 3.25 and 3 at 3.34 Å)", "Rh": "8 Sc at 2.84 to 2.96 Å and 3 In at 3.29 Å", "Au": "8 Sc (2 at 2.80 and 6 at 2.87 Å) [cube]", "In": "8 Sc (6 at 2.93 and 2 at 2.98 Å) and 6 Rh at 3.29 Å"}, "shortest_distances_of_other_pairs_Å": {"Rh–Au": 3.4}, "lowest_mixture_of_other_formulas": [{"formula": "ScRh", "space_group": "Pm-3m", "share_of_atoms": 0.5, "formation_energy_eV_per_atom": -1.075, "structure_is_from": "the Materials Project"}, {"formula": "Sc5Au2In4", "space_group": "Pbam", "share_of_atoms": 0.275, "formation_energy_eV_per_atom": -0.695, "structure_is_by_analogy": true}, {"formula": "Sc3Au2In", "space_group": "P-3m1", "share_of_atoms": 0.15, "formation_energy_eV_per_atom": -0.764, "structure_is_by_analogy": true}, {"formula": "Sc2Au", "space_group": "Pnma", "share_of_atoms": 0.075, "formation_energy_eV_per_atom": -0.715, "structure_is_from": "the Materials Project"}], "energy_above_that_mixture_meV_per_atom": 101}, "notes_on_the_results": {"notes": ["No lower state came from starting with parallel or opposed spins. The first, coarse run had moments, which died in the relaxation."]}, "run_times": {"relaxation_and_ground_state": ["The learned potential PET-MAD, first guess at the structure, which DFT may not use (8 atoms): 10 s on 4 vCPUs (AMD EPYC).", "r²SCAN single point, 9 runs: from 13 s (8 atoms, 256 k-points, light settings) to 38 s (16 atoms, 128 k-points, spin-polarised, light settings) on 4 vCPUs (Intel Xeon), summing to 3.5 min.", "r²SCAN single point, 2 runs (16 atoms, 128 k-points, spin-polarised, light settings): 32 to 35 s each on 16 vCPUs (Intel Xeon).", "r²SCAN relaxation, 2 runs (8 atoms, 256 k-points, spin-polarised, 4 steps): 20 to 24 s each on 16 vCPUs (Intel Xeon).", "r²SCAN single point with band energies (8 atoms, 338 k-points, bands at 154 k-points): 6 s on 16 vCPUs (AMD EPYC).", "r²SCAN single point with density of states (8 atoms, 108 k-points, 864-point k-mesh for the density of states): 20 s on 4 vCPUs (Intel Xeon).", "r²SCAN+SOC single point with density of states (8 atoms, 108 k-points, 864-point k-mesh for the density of states): 12 s on 16 vCPUs (AMD EPYC).", "Together these used 50 vCPU-minutes."]}}